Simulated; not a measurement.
{"formula": "Y2O2(CN2)", "space_group": "P6_3/mmc", "property": "band gap", "method": {"name": "HSE06, without phonons or spin–orbit coupling, but for the values that name the coupling", "program": "dft"}, "notes": ["HSE06's band edges were sought on its k-mesh, at points where the ground state's bands lie at or near their edges, and where its own levels pointed to a narrower gap. So a place that symmetry doesn't fix is usually taken from those bands, and is only rough.", "Coordinates of k are in the reciprocal axes of the conventional cell."], "values": {"band_gap_eV": 5.18, "gap_type": "indirect, but nearly direct", "valence_top_at": "near k = (0.05, 0.03, 0)", "conduction_bottom_at": "Γ", "least_direct_gap_eV": 5.19, "least_direct_gap_at": "Γ", "band_gap_with_spin_orbit_eV": 5.18}, "structure": {"cell": {"a": 3.707, "c": 16.368}, "sites": [["Y", "4f", "1/3", "2/3", 0.0887], ["C", "2b", 0, 0, 0.25], ["O", "4f", "1/3", "2/3", 0.5516], ["N", "4e", 0, 0, 0.175]], "relaxed_in": "r²SCAN", "starting_structure": "a calculated one from the Materials Project"}, "ground_state": {"method": "r²SCAN", "program": "dft", "energy_above_hull_meV_per_atom": 0, "band_gap_eV": 4.35, "magnetic_order": "none"}, "notes_on_the_results": {"notes": ["At their nearest, the two edges' k-points lie 0.14 Å⁻¹ apart.", "Spin–orbit coupling doesn't change the gap in r²SCAN on this structure, and so is taken not to change HSE06's."], "on_the_method": {"known_error": "In our tests on crystals other than halides to which it gave 4 to 6 eV, HSE06 missed 14 measured band gaps by 0.4 eV on average, nearly always too narrow, and 28 edges of absorption by as much, either way."}}, "run_times": {"this_property": ["HSE06 single point with band energies (14 atoms, 50 k-points, bands at 2 k-points): 15 s on 16 vCPUs (AMD EPYC).", "r²SCAN+SOC single point with band energies (14 atoms, 72 k-points, with a search for the band edges over many further k-points): 9 s on 16 vCPUs (AMD EPYC).", "Together these used 6.4 vCPU-minutes.", "Of these, the runs added for a study of the band edges with spin–orbit coupling (methods run: r²SCAN+SOC) used 2.4 vCPU-minutes.", "A calculation may also rest on runs that weren't added for it."]}}